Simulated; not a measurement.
{"formula": "Cs5In(P2Se6)2", "space_group": "P4_2/m", "property": "band gap", "method": {"name": "HSE06, without phonons or spin–orbit coupling, but for the values that name the coupling", "program": "dft", "known_error": "In our tests on 150 semiconductors to which it gave 1 to 4 eV, HSE06 missed the measured gap by 0.3 eV on average, and was up to about 1 eV too narrow in ionic ones."}, "structure": {"cell": {"a": 13.802, "c": 7.564}, "sites": [["Cs", "2a", 0, 0, 0], ["Cs", "4j", 0.326, 0.0304, 0], ["Cs", "4j", 0.3267, 0.6588, 0], ["In", "2c", 0, 0.5, 0], ["P", "4j", 0.1171, 0.2558, 0], ["P", "4j", 0.2081, 0.3941, 0], ["Se", "4j", 0.0347, 0.6902, 0], ["Se", "4j", 0.3578, 0.3573, 0], ["Se", "8k", 0.1529, 0.1795, 0.2413], ["Se", "8k", 0.1569, 0.4751, 0.2353]], "relaxed_in": "r²SCAN+rVV10", "starting_structure": "a calculated one from the Open Quantum Materials Database"}, "values": {"band_gap_eV": 2.1, "gap_type": "direct", "valence_top_at": "Γ", "conduction_bottom_at": "Γ", "least_direct_gap_eV": 2.1, "band_gap_with_spin_orbit_eV": 2.09}, "ground_state": {"method": "r²SCAN+rVV10", "program": "dft", "energy_above_hull_meV_per_atom": 0, "band_gap_eV": 1.54, "magnetic_order": "none"}, "notes_on_the_results": {"notes": ["The gap with spin–orbit coupling is HSE06's, less the 0.01 eV that the coupling takes from the gap in r²SCAN on this structure."]}, "run_times": {"this_property": ["HSE06 single point with band energies (44 atoms, 4 k-points, bands at 4 k-points): 1.8 min on 32 vCPUs (Intel Xeon).", "r²SCAN single point (44 atoms, 8 k-points): 84 s on 4 vCPUs (Intel Xeon).", "r²SCAN single point (44 atoms, 45 k-points): 19 s on 16 vCPUs (AMD EPYC).", "r²SCAN single point with band energies, 2 runs (44 atoms, 8 k-points): 25 s (bands at 5 k-points) and 37 s (bands at 44 k-points) on 16 vCPUs.", "r²SCAN+SOC single point with band energies (44 atoms, 8 k-points, with a search for the band edges over many further k-points): 97 s on 16 vCPUs (Intel Xeon).", "Together these used 1.8 vCPU-hours.", "Of these, the runs added for a study of the band edges with spin–orbit coupling (methods run: r²SCAN, r²SCAN+SOC) used 53 vCPU-minutes.", "A calculation may also rest on runs that weren't added for it."]}}